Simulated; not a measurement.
{"formula": "MnMoO4", "space_group": "P2/c", "property": "electric field gradients and quadrupole couplings", "method": {"name": "r²SCAN+U (U = 1.7 eV on Mn and 2.7 eV on Mo)", "program": "dft", "known_error": "In our tests on 74 crystals, none a known magnet or with a U, 83 quadrupole couplings lay typically 10% from the measured ones, but small ones can be far off, and in four salts with nearly degenerate d orbitals Fe's Mössbauer splittings were mostly 1.6 to 3 times too large."}, "notes": ["The gradients are for atoms at rest. Vzz is the tensor's principal value of largest size. A coupling is the size of eQVzz/h, for the isotope's tabulated quadrupole moment Q (Stone, IAEA, INDC(NDS)-0833, 2021). A site's number counts its element's sites in the structure's order.", "The gradients are those of the magnetic state, whose order, uneven filling of the orbitals or slight distortion can give a site a gradient or an asymmetry that the structure's symmetry forbids. Where it makes a site's atoms differ, the largest is given. An NQR line leaves out the hyperfine field of that order, which would split it.", "The remaining notes are on the crystal's structure and ground state.", "In our tests on oxides of divalent Mn or Ni, the gap in r²SCAN with a U was mostly too narrow, by up to 1.8 eV.", "r²SCAN+U can choose the wrong magnetic order, or give one to a crystal that really has none."], "caution": "Some of these results are doubtful; see the notes after them.", "values": {"sites": {"Mn": {"Vzz_1e21_V_per_m2": 2.05, "asymmetry": 0.73, "Vzz_axis": "along b", "isotope": "55Mn", "quadrupole_coupling_size_MHz": 16.4, "highest_NQR_line_MHz": 4.52}, "Mo": {"Vzz_1e21_V_per_m2": 8.58, "asymmetry": 0.95, "isotope": "95Mo", "quadrupole_coupling_size_MHz": 4.56, "highest_NQR_line_MHz": 1.22}, "O1": {"Vzz_1e21_V_per_m2": -1.95, "asymmetry": 0.46, "isotope": "17O", "quadrupole_coupling_size_MHz": 1.21, "highest_NQR_line_MHz": 0.348}, "O2": {"Vzz_1e21_V_per_m2": 3.75, "asymmetry": 0.99, "isotope": "17O", "quadrupole_coupling_size_MHz": 2.32, "highest_NQR_line_MHz": 0.616}}}, "structure": {"cell": {"a": 4.804, "b": 5.764, "c": 4.959, "beta": 90.62}, "sites": [["Mn", "2e", 0, 0.1868, 0.25], ["Mo", "2f", 0.5, 0.6864, 0.25], ["O", "4g", 0.2481, 0.1242, 0.6015], ["O", "4g", 0.2874, 0.3967, 0.0542]], "relaxed_in": "r²SCAN+U (U = 1.7 eV on Mn and 2.7 eV on Mo)", "starting_structure": "a calculated one from the Materials Project"}, "ground_state": {"method": "r²SCAN+U", "program": "dft", "energy_above_hull_meV_per_atom": 0, "magnetic_order": "antiferromagnetic"}, "notes_on_the_results": {"notes": ["By Löwdin's projections, Mn's d orbitals hold 5.17 electrons, and dxy + dx²−y² − (dxz + dyz)/2 − dz² is +0.01, with z along the axis of Vzz. These counts move charge from anions to cations, so they compare only between sites with like neighbours, and to about 0.03 electron. A positive imbalance makes Vzz more positive, but uneven p orbitals, which aren't counted, often outweigh it.", "Where the asymmetry is near 1, Vzz's sign and axis say little."]}, "run_times": {"this_property": ["r²SCAN+U single point with electric field gradients (24 atoms, 150 k-points, spin-polarised): 10 s on 16 vCPUs (AMD EPYC).", "r²SCAN+U single point (24 atoms, 150 k-points, spin-polarised): 13 s on 16 vCPUs (AMD EPYC).", "Together these used 6.1 vCPU-minutes."]}}